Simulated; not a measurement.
{"material": "Fm-3m NbN(100) on P6₃/mcm Hf₅Al₃N(10-10)", "family": "joints between two conductors", "design": {"substrate": "Hf5Al3N", "film": "NbN", "fit": 1}, "method": "One abrupt interface between two stoichiometric slabs in vacuum, at 0 K, with the film strained to the substrate. Indices are on the axes of each space group's standard setting. Each crystal was relaxed beforehand in r²SCAN+rVV10 in VASP. The learned potential PET-MAD ranked its faces and endings, and with D3 chose the arrangement, and but for magnetic metals and some other magnets set the film's thinning and inner displacements and each slab's far face, which DFT holds as they are. r²SCAN+rVV10 in our DFT code (PAW, 480 eV, dipole correction) relaxed up to 6 Å on each side of the interface, and the same atoms of each slab alone, for up to three pairs of endings. The values are those of the pair with the highest work of separation less the cost of its two cuts, which is the potential's less what the bare slabs gain in DFT.", "check_against_measurements": {"summary": "The works were compared with published values for 30 pairs. The 6 pairs of solid elements, whose values rest on estimated surface energies, were 0.27 J/m² off (root mean square), but the 24 of a metal on a carbide, nitride or boride, mostly measured as liquid drops and then raised by 28% (the median by which the solid metals' calculated surface energies exceed their liquids' measured surface tensions), were 1.3 J/m² too high on average, and their differences hardly beat predicting none (1.15 against 1.26 J/m²). The work functions of 41 faces, nearly all of elements, were 0.31 eV off, and 0.11 eV too low on average. Works between other compounds, and the distance, are unchecked. About a fifth of the library was added after this comparison: most of its magnets, ordered alloys and semimetals, every crystal of over 24 atoms, and those with Pr, Nd or a noble gas.", "properties": {"work of separation": {"bar": "missed, with an error in a change of 1.18 J/m², against a bar of 0.45 and 1.44 for predicting no change", "least_change_taken_as_resolved": "1.45 J/m²"}, "contact potential": {"bar": "missed, with an error in a change of 0.41 eV, against a bar of 0.30 and 0.82 for predicting no change", "least_change_taken_as_resolved": "0.45 eV"}}}, "warnings": ["Nothing tests how far the two crystals would react in time, or whether this interface could be grown. Other faces, endings or oxygen contents can give very different values."], "caution": "Some of these results are doubtful; see the notes after them.", "substrate": {"formula": "Hf5Al3N", "space_group": "P6_3/mcm", "lattice_lengths_A": [8.031, 8.031, 5.629], "face": "(10-10)", "cells_in_the_ending": 1, "outer_planes_before_relaxing": "Al₂, Hf₂ at 0.5 Å, Hf₂ at 1.2 Å, Hf₂Al₂N₂ at 2.8 Å", "on_the_relaxed_bare_face": "each element's outermost atom lies at a depth of 0.0 Å for Al, 0.6 Å for Hf and 2.9 Å for N", "bare_work_function_eV": 4.71}, "film": {"formula": "NbN", "space_group": "Fm-3m", "lattice_lengths_A": [4.404, 4.404, 4.404], "face": "(100)", "cells_in_the_ending": 1, "outer_planes_before_relaxing": "NbN, NbN at 2.2 Å", "on_the_relaxed_bare_face": "each element's outermost atom lies at a depth of 0.0 Å for N and 0.4 Å for Nb", "note": "The lattice lengths are the unstrained crystal's, and the bare levels the strained film's.", "bare_work_function_eV": 3.04}, "fit": "9 cells of NbN(100) on 2 of Hf₅Al₃N(10-10), with [02-1] along [1-213], in 90.4 Å² and 180 atoms; the film is strained by +5.0% and −1.4% in the plane and −0.4% along its normal", "values": {"work_of_separation_J_per_m2": 2.63, "shortest_distance_across_A": 1.83, "contact_potential_eV": -1.68}, "standard_errors": {}, "definitions": {"work_of_separation_J_per_m2": "The energy to part the interface into two relaxed slabs, with the film still strained.", "shortest_distance_across_A": "The shortest distance between an atom of the substrate and one of the film.", "contact_potential_eV": "The film's work function less the substrate's, on the bare faces that join."}, "search": ["the learned potential PET-MAD, with D3's dispersion, relaxed 32 placings, and has a work of separation of 2.71 J/m² for this one", "Hf₅Al₃N ends, before relaxing and in one cell of its face, in Al₂, Hf₂ at 0.5 Å, Hf₂ at 1.2 Å, Hf₂Al₂N₂ at 2.8 Å", "NbN ends, before relaxing and in one cell of its face, in NbN, NbN at 2.2 Å"], "other_endings": [], "bonding": "shortest distance across 1.83 Å (N–Al, the film's atom first); contacts within 1.17 times their covalent radii and 0.7 Å of both atoms' shortest: N–Al 3.3 per nm² at 1.83–2.15 Å, N–Hf 4.4 per nm² at 2.05–2.30 Å, Nb–Al 5.5 per nm² at 2.67–3.19 Å, Nb–Hf 4.4 per nm² at 2.91–3.49 Å", "structure": {"cell_A": [[5.629, 8.031, 0.0], [-5.629, 8.031, 0.0], [0.0, 0.0, 40.32]], "symbols": "Al Al Hf Hf Hf Hf Hf Hf Al Al N N Hf Hf Hf Hf Al Al Al Al Hf Hf Hf Hf Hf Hf Al Al N N Hf Hf Hf Hf Al Al Al Al Hf Hf Hf Hf Hf Hf Al Al N N Hf Hf Hf Hf Al Al Al Al Hf Hf Hf Hf Hf Hf Al Al N N Hf Hf Hf Hf Al Al Nb N Nb N Nb N Nb N Nb N Nb N Nb N Nb N Nb N Nb N Nb N Nb N Nb N Nb N Nb N Nb N Nb N Nb N Nb N Nb N Nb N Nb N Nb N Nb N Nb N Nb N Nb N Nb N Nb N Nb N Nb N Nb N Nb N Nb N Nb N Nb N Nb N Nb N Nb N Nb N Nb N Nb N Nb N Nb N Nb N Nb N Nb N Nb N Nb N Nb N Nb N Nb N Nb N Nb N", "substrate_atoms": 72, "positions_from_the_learned_potential_A": [[-1.4, 13.6, 7.27], [1.41, 2.46, 7.26], [0.0, 8.03, 7.84], [2.82, 8.03, 7.84], [1.41, 4.93, 8.65], [-1.41, 11.13, 8.65], [-1.4, 13.86, 10.16], [1.41, 2.2, 10.16], [-1.41, 8.8, 10.17], [1.41, 7.26, 10.17], [0.0, 4.01, 10.19], [-2.81, 12.05, 10.19], [-1.4, 11.14, 11.76], [1.41, 4.92, 11.76], [0.0, 0.0, 12.49], [-2.81, 8.03, 12.49], [1.41, 2.39, 12.98], [-1.41, 13.67, 12.98], [-1.41, 9.65, 14.32], [1.41, 6.41, 14.32], [0.0, 4.02, 14.81], [-2.81, 12.05, 14.81], [-4.21, 9.0, 15.53], [4.23, 7.09, 15.49], [-1.4, 9.82, 17.11], [1.4, 6.16, 17.11], [-1.22, 12.77, 17.23], [1.47, 3.29, 17.33], [-0.02, 0.03, 17.01], [-2.81, 8.07, 17.11], [4.12, 7.12, 18.53], [-4.37, 8.9, 18.62], [-0.18, 4.21, 19.68], [-2.4, 12.12, 19.75], [1.61, 6.45, 20.02], [-0.71, 9.65, 20.05], [-1.4, 5.57, 7.27], [1.41, 10.49, 7.26], [-5.63, 8.03, 7.84], [-2.81, 8.03, 7.84], [1.41, 12.96, 8.65], [-1.41, 3.1, 8.65], [-1.4, 5.83, 10.16], [1.41, 10.23, 10.16], [4.22, 8.8, 10.17], [-4.22, 7.26, 10.17], [0.0, 12.04, 10.19], [-2.81, 4.01, 10.19], [-1.4, 3.11, 11.76], [1.41, 12.95, 11.76], [-0.0, 8.03, 12.49], [2.81, 8.03, 12.49], [1.41, 10.43, 12.98], [-1.41, 5.64, 12.98], [4.22, 9.65, 14.32], [-4.22, 6.41, 14.32], [0.0, 12.05, 14.81], [2.81, 12.05, 14.81], [1.4, 8.97, 15.51], [-1.42, 7.08, 15.52], [4.21, 9.86, 17.11], [-4.21, 6.27, 17.06], [-1.59, 4.71, 17.28], [1.32, 11.34, 17.19], [0.02, 7.99, 17.01], [2.82, 8.01, 16.99], [-1.25, 7.15, 18.57], [1.49, 8.84, 18.57], [0.57, 13.82, 19.96], [2.32, 11.48, 19.84], [-2.95, 7.67, 20.49], [4.23, 9.46, 19.95], [-0.83, 4.98, 32.79], [-3.01, 5.43, 33.06], [-3.02, 5.43, 30.87], [-0.83, 4.98, 30.71], [-0.83, 4.98, 28.56], [-3.02, 5.42, 28.56], [-2.94, 5.33, 26.35], [-0.76, 5.16, 26.37], [-0.98, 4.97, 24.19], [-3.2, 5.5, 24.18], [-2.86, 5.4, 22.03], [-0.74, 4.99, 21.94], [1.68, 6.77, 32.79], [-0.51, 7.21, 33.06], [-0.52, 7.21, 30.87], [1.67, 6.77, 30.71], [1.67, 6.76, 28.56], [-0.52, 7.21, 28.56], [-0.48, 7.37, 26.33], [1.69, 6.68, 26.43], [1.66, 6.94, 24.26], [-0.49, 7.15, 24.06], [-0.51, 7.25, 21.73], [1.65, 6.81, 22.07], [4.18, 8.55, 32.79], [1.99, 9.0, 33.06], [1.98, 9.0, 30.87], [4.17, 8.55, 30.71], [4.17, 8.54, 28.56], [1.98, 8.99, 28.56], [1.77, 8.96, 26.35], [4.0, 8.76, 26.4], [4.14, 8.47, 24.21], [1.99, 9.11, 24.1], [1.86, 8.99, 21.66], [4.02, 8.73, 22.0], [1.05, 2.31, 32.79], [-1.14, 2.75, 33.06], [-1.14, 2.75, 30.87], [1.04, 2.31, 30.71], [1.04, 2.3, 28.56], [-1.15, 2.74, 28.56], [-1.28, 2.98, 26.42], [0.86, 2.21, 26.45], [1.14, 2.42, 24.31], [-1.11, 2.68, 24.31], [-1.27, 2.89, 22.17], [0.92, 2.34, 22.18], [-2.08, 12.12, 32.79], [1.36, 4.54, 33.06], [1.36, 4.54, 30.87], [-2.08, 12.12, 30.71], [-2.08, 12.11, 28.56], [1.36, 4.53, 28.56], [1.31, 4.41, 26.41], [-2.17, 12.34, 26.32], [-2.2, 12.04, 24.1], [1.24, 4.67, 24.27], [1.39, 4.49, 22.1], [-2.15, 12.23, 21.93], [0.42, 13.91, 32.79], [3.87, 6.32, 33.06], [3.86, 6.32, 30.87], [0.42, 13.91, 30.71], [0.42, 13.9, 28.56], [3.86, 6.31, 28.56], [3.92, 6.49, 26.32], [0.46, 13.84, 26.37], [0.27, 14.08, 24.18], [3.74, 6.24, 24.09], [3.87, 6.59, 21.89], [0.38, 13.93, 22.05], [-2.7, 7.66, 32.79], [-4.89, 8.11, 33.06], [-4.9, 8.11, 30.87], [-2.71, 7.66, 30.71], [-2.71, 7.65, 28.56], [-4.9, 8.1, 28.56], [-5.13, 8.03, 26.39], [-2.77, 7.7, 26.48], [-2.6, 7.57, 24.36], [-4.84, 8.19, 24.24], [-5.12, 8.2, 22.08], [-2.74, 7.71, 22.32], [-0.2, 9.44, 32.79], [-2.39, 9.89, 33.06], [-2.4, 9.89, 30.87], [-0.21, 9.45, 30.71], [-0.21, 9.44, 28.56], [-2.4, 9.88, 28.56], [-2.52, 10.14, 26.41], [-0.38, 9.56, 26.41], [-0.19, 9.35, 24.25], [-2.36, 9.79, 24.26], [-2.57, 10.01, 22.12], [-0.31, 9.42, 22.06], [2.3, 11.23, 32.79], [0.11, 11.68, 33.06], [0.11, 11.68, 30.87], [2.29, 11.23, 30.71], [2.29, 11.22, 28.56], [0.1, 11.67, 28.56], [-0.09, 11.7, 26.42], [2.12, 11.2, 26.36], [2.35, 11.33, 24.16], [0.05, 11.69, 24.19], [-0.08, 11.6, 21.97], [2.17, 11.24, 21.99]], "relaxed_positions_A": [[-1.4, 13.6, 7.27], [1.41, 2.46, 7.26], [0.0, 8.03, 7.84], [2.82, 8.03, 7.84], [1.41, 4.93, 8.65], [-1.41, 11.13, 8.65], [-1.4, 13.86, 10.16], [1.41, 2.2, 10.16], [-1.41, 8.8, 10.17], [1.41, 7.26, 10.17], [0.0, 4.01, 10.19], [-2.81, 12.05, 10.19], [-1.4, 11.14, 11.76], [1.41, 4.92, 11.76], [0.0, 0.0, 12.49], [-2.81, 8.03, 12.49], [1.41, 2.39, 12.98], [-1.41, 13.67, 12.98], [-1.41, 9.65, 14.32], [1.41, 6.41, 14.32], [0.0, 4.02, 14.81], [-2.81, 12.05, 14.81], [-4.22, 8.99, 15.53], [4.22, 7.1, 15.51], [-1.4, 9.81, 17.13], [1.44, 6.18, 17.12], [-1.23, 12.77, 17.24], [1.43, 3.33, 17.39], [-0.02, 0.02, 17.03], [-2.81, 8.06, 17.13], [4.14, 7.14, 18.58], [-4.33, 8.86, 18.61], [-0.23, 4.39, 19.79], [-2.36, 12.14, 19.77], [1.7, 6.47, 20.12], [-0.69, 9.66, 20.1], [-1.4, 5.57, 7.27], [1.41, 10.49, 7.26], [-5.63, 8.03, 7.84], [-2.81, 8.03, 7.84], [1.41, 12.96, 8.65], [-1.41, 3.1, 8.65], [-1.4, 5.83, 10.16], [1.41, 10.23, 10.16], [4.22, 8.8, 10.17], [-4.22, 7.26, 10.17], [0.0, 12.04, 10.19], [-2.81, 4.01, 10.19], [-1.4, 3.11, 11.76], [1.41, 12.95, 11.76], [0.0, 8.03, 12.49], [2.81, 8.03, 12.49], [1.41, 10.43, 12.98], [-1.41, 5.64, 12.98], [4.22, 9.65, 14.32], [-4.22, 6.41, 14.32], [0.0, 12.05, 14.81], [2.81, 12.05, 14.81], [1.4, 8.95, 15.53], [-1.42, 7.09, 15.53], [4.22, 9.85, 17.07], [-4.23, 6.27, 17.04], [-1.61, 4.69, 17.29], [1.35, 11.36, 17.21], [0.04, 7.98, 17.07], [2.83, 8.03, 17.03], [-1.27, 7.13, 18.61], [1.51, 8.84, 18.61], [0.7, 13.89, 19.99], [2.32, 11.46, 19.89], [-2.86, 7.82, 20.56], [4.37, 9.64, 19.84], [-0.89, 5.0, 32.86], [-3.08, 5.44, 33.13], [-3.09, 5.44, 30.94], [-0.9, 5.0, 30.78], [-0.9, 4.99, 28.63], [-3.09, 5.44, 28.63], [-2.93, 5.29, 26.5], [-0.72, 5.11, 26.41], [-0.92, 4.9, 24.2], [-3.14, 5.51, 24.29], [-2.76, 5.47, 22.1], [-0.66, 4.94, 21.98], [1.61, 6.78, 32.86], [-0.58, 7.23, 33.13], [-0.58, 7.23, 30.94], [1.6, 6.78, 30.78], [1.6, 6.78, 28.63], [-0.59, 7.22, 28.63], [-0.47, 7.35, 26.44], [1.71, 6.66, 26.5], [1.74, 6.9, 24.34], [-0.44, 7.13, 24.15], [-0.48, 7.2, 21.78], [1.7, 6.81, 22.14], [4.11, 8.57, 32.86], [1.92, 9.01, 33.13], [1.92, 9.01, 30.94], [4.11, 8.57, 30.78], [4.1, 8.56, 28.63], [1.92, 9.01, 28.63], [1.73, 8.92, 26.41], [4.0, 8.71, 26.54], [4.08, 8.47, 24.4], [1.96, 9.11, 24.18], [1.92, 8.98, 21.67], [4.01, 8.66, 22.21], [0.99, 2.32, 32.86], [-1.2, 2.77, 33.13], [-1.21, 2.77, 30.94], [0.98, 2.32, 30.78], [0.98, 2.31, 28.63], [-1.21, 2.76, 28.63], [-1.35, 3.0, 26.51], [0.81, 2.21, 26.57], [1.12, 2.36, 24.46], [-1.12, 2.66, 24.41], [-1.19, 2.8, 22.23], [0.98, 2.29, 22.36], [-2.14, 12.14, 32.86], [1.3, 4.55, 33.13], [1.29, 4.55, 30.94], [-2.15, 12.14, 30.78], [-2.15, 12.13, 28.63], [1.29, 4.54, 28.63], [1.41, 4.37, 26.48], [-2.02, 12.25, 26.37], [-2.16, 12.02, 24.15], [1.29, 4.6, 24.33], [1.44, 4.38, 22.17], [-2.09, 12.28, 21.96], [0.36, 13.92, 32.86], [3.8, 6.34, 33.13], [3.79, 6.34, 30.94], [0.35, 13.92, 30.78], [0.35, 13.91, 28.63], [3.79, 6.33, 28.63], [3.96, 6.43, 26.47], [0.52, 13.9, 26.35], [0.31, 14.02, 24.09], [3.81, 6.22, 24.22], [3.94, 6.54, 22.02], [0.51, 13.87, 22.04], [-2.77, 7.68, 32.86], [-4.96, 8.12, 33.13], [-4.96, 8.12, 30.94], [-2.77, 7.68, 30.78], [-2.78, 7.67, 28.63], [-4.96, 8.11, 28.63], [-5.12, 7.99, 26.47], [-2.77, 7.69, 26.54], [-2.56, 7.61, 24.43], [-4.9, 8.14, 24.28], [-5.14, 8.17, 22.07], [-2.7, 7.72, 22.38], [-0.27, 9.46, 32.86], [-2.45, 9.91, 33.13], [-2.46, 9.91, 30.94], [-0.27, 9.46, 30.78], [-0.27, 9.45, 28.63], [-2.46, 9.9, 28.63], [-2.59, 10.12, 26.49], [-0.4, 9.62, 26.52], [-0.18, 9.33, 24.38], [-2.35, 9.8, 24.33], [-2.53, 10.08, 22.21], [-0.2, 9.41, 22.17], [2.24, 11.24, 32.86], [0.05, 11.69, 33.13], [0.04, 11.69, 30.94], [2.23, 11.25, 30.78], [2.23, 11.24, 28.63], [0.04, 11.68, 28.63], [0.11, 11.84, 26.51], [2.15, 11.15, 26.39], [2.37, 11.34, 24.15], [0.09, 11.71, 24.25], [-0.08, 11.61, 22.09], [2.21, 11.28, 22.02]], "largest_force_eV_per_A": 0.069}, "notes_on_the_results": {"warnings": ["The joined cell has rearranged, moving an atom of Al in Hf₅Al₃N by 2.1 Å, and another search could end elsewhere.", "The crystals have begun to react or mix, and the values include that. These atoms have lost at least half of their shortest bonds to their own crystal, and are bonded to the other: 1 Al of Hf₅Al₃N (from Hf to N)."]}, "run_times": ["structure search with the learned potential PET-MAD and D3 (180 atoms): 334 s on 16 vCPUs (AMD EPYC).", "r²SCAN+rVV10 relaxation of a slab in our DFT code, 3 runs (72 to 180 atoms): 186 to 2,054 s each on 16 vCPUs (AMD EPYC, Intel Xeon).", "r²SCAN+rVV10 single point of a slab in our DFT code (180 atoms): 433 s on 60 vCPUs (Intel Xeon).", "r²SCAN+rVV10 single point of a slab in our DFT code, 2 runs (72 to 108 atoms): 97 to 322 s each on 16 vCPUs (Intel Xeon)."]}